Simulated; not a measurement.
{"formula": "P3BrCl14", "space_group": "I4/m", "property": "effective masses", "method": {"name": "r²SCAN+rVV10 without spin–orbit coupling or phonons, as the bare bands' conductivity masses, averaged over each edge's carriers at 300 K", "program": "The DFT code and BoltzTraP2 26.3.1"}, "notes": ["A carrier's mass is the harmonic mean over directions.", "The distance to the next band is the least at one k-point, among the states within 0.1 eV of the edge.", "A density-of-states mass gives the effective density of states at 300 K, and can lie under the conductivity mass where a band isn't parabolic.", "Coordinates of k are in the reciprocal axes of the conventional cell.", "The remaining notes are on the crystal's structure and ground state.", "In a crystal of molecules, the gap in r²SCAN+rVV10 was typically 35 to 45% narrower than by G₀W₀ in our tests."], "caution": "Some of these results are doubtful; see the notes after them.", "values": {"electron_mass_mₑ": 1.7, "electron_masses_by_direction_mₑ": {"in the ab plane": 2.2, "along c": 1.1}, "electron_density_of_states_mass_mₑ": 1.3, "effective_density_of_conduction_states_at_300_K_per_cm3": 3.8e+19, "conduction_bottom_at": "Γ", "distance_to_the_next_conduction_band_eV": 0.38, "hole_mass_mₑ": 13, "hole_masses_by_direction_mₑ": {"in the ab plane": 14, "along c": 12}, "hole_density_of_states_mass_mₑ": 21, "effective_density_of_valence_states_at_300_K_per_cm3": 2.4e+21, "valence_top_at": "zone-boundary point k = (0.5, 0, 0.5)", "distance_to_the_next_valence_band_eV": 0.0}, "structure": {"cell": {"a": 8.669, "c": 12.055}, "sites": [["P", "2a", 0, 0, 0], ["P", "4d", 0, 0.5, 0.25], ["Br", "2b", 0, 0, 0.5], ["Cl", "4e", 0, 0, 0.1776], ["Cl", "8h", 0.1083, 0.2248, 0], ["Cl", "16i", 0.0503, 0.3221, 0.3434]], "relaxed_in": "r²SCAN+rVV10", "starting_structure": "a calculated one from the Materials Project"}, "ground_state": {"method": "r²SCAN+rVV10", "program": "dft", "energy_above_hull_meV_per_atom": 0, "magnetic_order": "none"}, "notes_on_the_results": {"notes": ["HSE06 puts the valence top at zone-boundary point k = (0.5, 0.5, 0.5), so the holes' masses may differ from these.", "The remaining notes are on the crystal's structure and ground state.", "The crystal's relaxation began in space group I4 with 18 atoms in the primitive cell, and ended within 0.03 Å of the higher symmetry of space group I4/m."], "on_the_method": {"known_error": "We have no test on crystals of molecules or on bands as narrow as its holes', whose masses depend strongly on the functional, and whose real carriers often hop as small polarons."}}, "run_times": {"this_property": ["r²SCAN+rVV10 single point with band energies, 5 runs (18 atoms, 3×3×3 k-mesh): from 6 s (bands at 21 k-points) to 31 s (bands at 266 k-points) on 16 vCPUs (Intel Xeon), summing to 1.8 min.", "r²SCAN+rVV10 single point with band energies (18 atoms, 3×3×3 k-mesh, bands at 1 k-point): 12 s on 4 vCPUs (Intel Xeon).", "BoltzTraP2, band interpolation and Boltzmann transport (18 atoms, 7 bands, 410 irreducible k-points): 3 s on 4 vCPUs (AMD EPYC).", "Together these used 30 vCPU-minutes."]}}